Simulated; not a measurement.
{"material": "A free film of polar orthorhombic (Pca2₁) ZrO2 with (111) faces, 4 layers of cations thick, at its crystal's own lattice, with 1 × (F⁻ added on the polarisation's positive face and O replaced by F on its negative one) in the cell", "series": ["A free film of polar orthorhombic (Pca2₁) ZrO2 with (111) faces, at its crystal's own lattice, with 1 × (F⁻ added on the polarisation's positive face and O replaced by F on its negative one) in the cell. What changes is the thickness.", "A free film of polar orthorhombic (Pca2₁) ZrO2 with (111) faces, 4 layers of cations thick, at its crystal's own lattice. What changes is what cancels the polarisation's bound charge.", "A free film of a compound in the phase polar orthorhombic (Pca2₁) with (111) faces, 4 layers of cations thick, at its crystal's own lattice, with 1 × (F⁻ added on the polarisation's positive face and O replaced by F on its negative one) in the cell. What changes is the compound."], "method": "Plane-wave PAW DFT in VASP 6.6.1, with static nuclei and a 600 eV cutoff, on a neutral periodic film of Zr16O31F2 with 14 Å of vacuum and a dipole correction. It was cut from the crystal's r²SCAN+rVV10 structure (indexed on a cell of 5.273, 5.062 and 5.085 Å at 90.0°, 90.0° and 90.0°), with a face of 7.175 × 7.310 Å at 60.8°. Energies are on a 1×2 k-mesh that is shifted off Γ. Levels are on a 2×2 one with Γ, which can miss a band's edge, and so are HSE06's energies, as differences from r²SCAN+rVV10's. One-shot HSE06 is HSE06's energy and levels on r²SCAN+rVV10's orbitals, without self-consistency. There is no vibrational energy, substrate or electrode. The learned potential PET-MAD, with an electrostatic term of ours, relaxed 768 arrangements of a face on 1 cut of the crystal, with the inside held, and then 37 whole films. It also relaxed 1 start made from the forms that like films take at another thickness or strain, in a smaller cell or in a like compound. With steps from PET-MAD, r²SCAN+rVV10 relaxed 3 structures, and this is the lowest that keeps the phase. The others ended +0.21 and +0.26 eV from it. No larger cell was searched, and no other phase unless this film or a like one fell into it. Every atom was free, with no symmetry. The other functionals' values are single points on that structure and on its crystal's. By our own marks, a film keeps its phase if at most a twentieth of its middle layers' bonds break, as few are new, and as vectors they lie within 0.35 Å of the crystal's on average. A bond that moves by over 1.2 Å counts as broken.", "known_errors": ["We have no measured energy for this sort of ending.", "The crystals' ionisation energies in HSE06, one-shot or self-consistent, against 9 from photoemission on oxides and GaN: 7% off on average (our mark is 10%), and 3 are too large in size; the changes between them are 71% off (mark 50%), and 24 of 27 go the right way. This missed our marks.", "A search with twice the effort, from another seed, found a lower form, by over 0.02 J/m², in 3 of 34 films with an ending or moved ions that keep their phase. The largest gain was 0.09 J/m², or 8% of their mean surface energy.", "The records give the forms so found, but a film with no such start may have missed as much.", "In PBEsol, Quantum ESPRESSO's energies for each area differ from VASP's by 1.1% on average, in 82 of our bare films.", "On average over the 319 of our bare ZrO2 films that had both, one-shot HSE06 differs from self-consistent HSE06 by 0.2% in the energy for each area, +0.05 eV (+0.6%) in the ionisation energy and +0.12 eV (+2.4%) in the gap."], "thickness_at_the_crystal's_density_nm": 1.19, "r²SCAN+rVV10_phase": "Of the 81 bonds that its middle has as cut, it has broken 0, and it has made 0 new. As vectors they lie 0.07 Å from the crystal's. The coordination there is 6.7. So it keeps its phase.", "energies": {"about": "The film's energy over that of its crystal and the gases, for the area of its two faces, so it's their mean. The cell takes up 2 HF and gives off 1 H2O, as free molecules at 0 K.", "surface_energy_J_per_m2": {"r²SCAN+rVV10": 0.995, "r²SCAN": 0.779, "PBEsol": 0.772, "LDA": 0.955, "one-shot HSE06": 0.725, "spread_as_percent_of_the_main_value": 27}, "the_compound's_usual_phase": "monoclinic (P2₁/c)", "the_film's_energy_over_that_phase's_crystal_and_the_gases_meV_per_cation": {"r²SCAN+rVV10": 390.1, "r²SCAN": 328.1, "PBEsol": 327.8, "LDA": 381.1, "one-shot HSE06": 321.3}, "its_own_crystal's_part_of_that_meV_per_cation": {"r²SCAN+rVV10": 34.8, "r²SCAN": 50.0, "PBEsol": 52.3, "LDA": 40.1, "one-shot HSE06": 62.4}, "energy_of_the_change_from_the_bare_film_eV": {"for": "each pair of charges", "r²SCAN+rVV10": -3.204, "r²SCAN": -3.086, "PBEsol": -2.798, "LDA": -3.133, "one-shot HSE06": -2.819, "methods_agree_on_the_sign": "yes"}}, "r²SCAN+rVV10_stress": {"about": "The film's stress beyond its crystal's, as the mean of its two faces. It's positive where a face would shrink, and x is along the cell's first axis.", "surface_stress_N_per_m": {"xx": 4.24, "yy": 2.97, "xy": 0.17}}, "r²SCAN+rVV10_polarisation": {"the_crystal's_bound_charge_by_formal_charges": "0.91 e on each face of the cell (32 μC/cm²), positive on the bottom", "opposite_charge_of_the_moved_ions_e": 1, "cations'_mean_shift_against_the_anions_along_x_y_and_the_normal_A": {"in_the_crystal": [0.205, -0.115, -0.169], "in_the_film's_middle": [0.202, -0.114, -0.181]}, "about_that_shift": "The film's is the crystal's, plus the mean change in each middle cation's offset from the centre of the 8 anions that are its nearest in the unstrained crystal.", "that_shift_in_the_middle_along_the_crystal's_as_percent_of_it": 102}, "levels_eV": {"about_the_edges": "Against the vacuum beside each face. The film's own edges are its last filled and first empty levels, wherever in the film they lie. The crystal's edges are those of the bulk, placed by the mean potential at the middle layers' cations, so they leave out surface states and confinement.", "the_film's_own_edges": {"r²SCAN+rVV10": {"top": {"ionisation_energy": 7.02, "electron_affinity": 2.76}, "bottom": {"ionisation_energy": 7.33, "electron_affinity": 3.07}, "gap": 4.26}, "one-shot HSE06": {"top": {"ionisation_energy": 7.77, "electron_affinity": 2.3}, "bottom": {"ionisation_energy": 8.07, "electron_affinity": 2.61}, "gap": 5.47}}, "the_crystal's_edges": {"r²SCAN+rVV10": {"top": {"ionisation_energy": 7.24, "electron_affinity": 2.86}, "bottom": {"ionisation_energy": 7.55, "electron_affinity": 3.16}, "gap": 4.39}, "one-shot HSE06": {"top": {"ionisation_energy": 7.99, "electron_affinity": 2.38}, "bottom": {"ionisation_energy": 8.29, "electron_affinity": 2.69}, "gap": 5.6}}, "change_in_the_crystal's_ionisation_energy_from_the_bare_film_as_the_faces'_mean": {"r²SCAN+rVV10": -0.04, "one-shot HSE06": -0.03, "methods_agree_on_the_sign": "too close to tell"}}, "r²SCAN+rVV10_structure": {"about": "Coordinations are Hoppe's effective ones, with their weighted bond lengths. An anion's charge is Bader's, with its hydrogens'. A face's anions are those down to 1.2 Å under its outer layer of cations.", "space_group_within_0.05_A": "P1", "its_cut_leaves_two_like_faces": false, "the_crystal": {"coordination": 6.8, "bond_A": 2.148, "bader_charge_e": 2.68, "anions": ["4 O on 3 cations at 2.12 Å, -1.33 e", "4 O on 4 cations at 2.19 Å, -1.35 e"]}, "layers_of_cations_from_the_top": {"coordination": [5.8, 6.7, 6.7, 5.8], "bond_A": [2.12, 2.147, 2.147, 2.13], "bader_charge_e": [2.67, 2.69, 2.68, 2.67]}, "spacings_between_them_A": [2.954, 2.967, 2.97], "their_changes_from_the_crystal's_percent": [-0.4, 0.0, 0.1], "each_face's_anions_and_any_foreign_ones_inside": {"top": ["1 F on 2 cations at 2.19 Å, -0.79 e", "1 O on 2 cations at 2.00 Å, -1.27 e", "4 O on 3 cations at 2.16 Å, -1.33 e", "2 O on 4 cations at 2.19 Å, -1.34 e"], "bottom": ["1 F on 1 cation at 1.98 Å, -0.75 e", "1 O on 2 cations at 2.00 Å, -1.25 e", "4 O on 3 cations at 2.18 Å, -1.33 e", "2 O on 4 cations at 2.19 Å, -1.35 e"]}, "cell_A": [[7.175, 0.0, 0.0], [3.572, 6.378, 0.0], [0.0, 0.0, 25.6]], "fractional_positions": {"F": "0.9139 0.9452 0.7265; 0.4824 0.7185 0.2735", "O": "0.3992 0.6407 0.7131; 0.9655 0.5473 0.7052; 0.4555 0.0169 0.7044; 0.8051 0.3173 0.6866; 0.3273 0.3658 0.6558; 0.7898 0.8697 0.6422; 0.1705 0.9512 0.6419; 0.5924 0.6342 0.6104; 0.0574 0.3294 0.5983; 0.6440 0.2285 0.5936; 0.1333 0.6745 0.5898; 0.4605 0.0204 0.5688; 0.9880 0.0435 0.5406; 0.4529 0.5454 0.5280; 0.8349 0.6336 0.5245; 0.2442 0.3167 0.4932; 0.7073 0.0254 0.4840; 0.3090 0.9100 0.4788; 0.7931 0.3608 0.4729; 0.1183 0.7040 0.4561; 0.6501 0.7262 0.4226; 0.1094 0.2258 0.4108; 0.4911 0.3214 0.4077; 0.8908 0.0006 0.3812; 0.3485 0.7247 0.3718; 0.9753 0.5885 0.3618; 0.4473 0.0465 0.3577; 0.7687 0.3994 0.3310; 0.3106 0.4011 0.3028; 0.7730 0.9062 0.2965; 0.0963 0.0375 0.2963", "Zr": "0.6369 0.6826 0.6851; 0.6435 0.1568 0.6757; 0.1322 0.6974 0.6754; 0.1310 0.2272 0.6746; 0.3217 0.3584 0.5668; 0.3076 0.8482 0.5656; 0.8029 0.8947 0.5609; 0.7893 0.3878 0.5559; 0.9830 0.0371 0.4525; 0.9704 0.5304 0.4470; 0.4581 0.5839 0.4448; 0.4514 0.0696 0.4413; 0.6428 0.7302 0.3352; 0.6262 0.2091 0.3318; 0.1236 0.2661 0.3315; 0.1083 0.7743 0.3231"}}, "run_times": ["a crystal's r²SCAN+rVV10 relaxation in VASP, with steps from PET-MAD, 2 runs (12 atoms): 274 to 1,361 s each on 16 vCPUs (AMD EPYC).", "a search of the faces with the learned potential PET-MAD, 5 runs (48 to 49 atoms): 250 to 500 s each on 16 vCPUs (AMD EPYC, Intel Xeon).", "a film's r²SCAN+rVV10 relaxation in VASP, with steps from PET-MAD, 6 runs (48 to 49 atoms): 377 to 824 s each on 16 vCPUs (AMD EPYC, Intel Xeon).", "relaxations with the learned potential PET-MAD, 3 runs (48 to 49 atoms): 24 to 46 s each on 8 vCPUs (AMD EPYC, Intel Xeon).", "a film's single points in VASP, in r²SCAN+rVV10, r²SCAN, PBEsol and the LDA, with Bader's charges by critic2, 2 runs (48 to 49 atoms): 751 to 1,200 s each on 16 vCPUs (AMD EPYC).", "a film's one-shot HSE06 single point in VASP, after one in r²SCAN+rVV10, 2 runs (48 to 49 atoms): 959 to 1,195 s each on 16 vCPUs (AMD EPYC, Intel Xeon).", "a crystal's single points in VASP, in r²SCAN+rVV10, r²SCAN, PBEsol and the LDA, with Bader's charges by critic2 (12 atoms): 209 s on 8 vCPUs (Intel Xeon).", "a crystal's one-shot HSE06 single point in VASP, after one in r²SCAN+rVV10, 3 runs (12 atoms): 171 to 297 s each on 8 vCPUs (AMD EPYC).", "a crystal's single points in VASP, in r²SCAN+rVV10, r²SCAN, PBEsol and the LDA, with Bader's charges by critic2, 2 runs (12 atoms): 179 to 240 s each on 16 vCPUs (AMD EPYC).", "a film's r²SCAN+rVV10 single point in VASP, as a triplet (48 atoms): 1,274 s on 16 vCPUs (AMD EPYC).", "a film's HSE06 single point in VASP, after one in r²SCAN+rVV10 (48 atoms): 8,761 s on 32 vCPUs (AMD EPYC).", "a crystal's HSE06 single point in VASP, after one in r²SCAN+rVV10 (12 atoms): 880 s on 32 vCPUs (Intel Xeon).", "a molecule's r²SCAN+rVV10 relaxation in VASP, and its single points in the other functionals, 2 runs (2 to 3 atoms): 457 to 496 s each on 16 vCPUs (AMD EPYC)."]}